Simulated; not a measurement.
{"formula": "Sn(SeO3)2", "space_group": "P2_1/c", "property": "Seebeck coefficient against doping and temperature", "of": {"carriers": "electrons"}, "method": {"name": "Boltzmann equation at a constant relaxation time, on r²SCAN's bands with spin–orbit coupling", "program": "The DFT code and BoltzTraP2 26.3.1", "known_error": "In our only tests with gaps over 1 eV in r²SCAN, on three oxides and TiCoSb, whose gaps reach 2.2 eV, it fell short of all 14 measured coefficients, typically by a third. Our checks add no k-points between the lines that a note describes, so a value can occasionally be off by several times what they show, above all where many bands cross near an edge, as in a supercell."}, "notes": ["Each mass is that of one parabolic band with as many electrons and the same conductivity or Seebeck coefficient.", "The values without an axis are for grains of all orientations side by side. In so low a symmetry the axes are the conductivity's principal ones, which are found anew at each doping and temperature.", "While one sign of carrier conducts, the coefficient depends on how the relaxation time changes with energy, and not on its length. The second set of values has scattering in proportion to the density of states, which in doped crystals missed measurements by more, nearly always falling short, and sometimes had the wrong sign.", "The highest power factor is sought among the dopings of 10¹⁷ to 10²¹ per cm³ that give the coefficient the carriers' own sign, and leave the Fermi level within 0.5 eV of the gap.", "Doping only moves the Fermi level in the static crystal's bands, which is crude at 10²¹ per cm³. Phonon drag and polarons are left out, and whether the crystal can be so doped or so heated isn't calculated.", "The remaining notes are on the crystal's structure and ground state.", "The gap in r²SCAN is typically 20 to 30% too narrow, by our tests."], "structure": {"cell": {"a": 4.811, "b": 8.594, "c": 7.036, "beta": 111.43}, "sites": [["Sn", "2a", 0, 0, 0], ["Se", "4e", 0.3616, 0.1509, 0.6883], ["O", "4e", 0.0827, 0.0646, 0.7433], ["O", "4e", 0.2782, 0.1567, 0.1984], ["O", "4e", 0.3493, 0.6538, 0.5794]], "relaxed_in": "r²SCAN", "starting_structure": "a calculated one from the Materials Project"}, "values": {"net_doping_per_cm3": [1e+18, 1e+19, 1e+20, 1e+21], "seebeck_coefficient_microvolt_per_K": {"300 K": [-562, -366, -181, -49], "600 K": [-652, -454, -260, -90], "900 K": [-699, -500, -304, -119]}, "seebeck_coefficient_with_scattering_by_density_of_states_microvolt_per_K": {"300 K": [-508, -312, -134, -33], "600 K": [-605, -407, -217, -61], "900 K": [-655, -457, -262, -82]}, "seebeck_coefficient_by_axis_microvolt_per_K": {"best conducting": {"300 K": [-566, -369, -184, -49], "600 K": [-654, -456, -262, -88], "900 K": [-698, -499, -302, -114]}, "second": {"300 K": [-565, -368, -183, -51], "600 K": [-656, -458, -264, -94], "900 K": [-704, -506, -310, -126]}, "third": {"300 K": [null, null, -160, -46], "600 K": [-632, -434, -242, -87], "900 K": [-686, -488, -293, -120]}}, "conductivity_over_relaxation_time_1e18_per_ohm_m_s": {"300 K": [0.029, 0.29, 2.8, 24], "600 K": [0.026, 0.26, 2.6, 23], "900 K": [0.024, 0.24, 2.4, 21]}, "conductivity_over_relaxation_time_by_axis_1e18_per_ohm_m_s": {"best conducting": {"300 K": [0.046, 0.46, 4.5, 41], "600 K": [0.043, 0.43, 4.3, 39], "900 K": [0.04, 0.4, 4.0, 35]}, "second": {"300 K": [0.028, 0.28, 2.7, 25], "600 K": [0.026, 0.26, 2.6, 24], "900 K": [0.025, 0.24, 2.4, 22]}, "third": {"300 K": [null, null, 1.1, 7.1], "600 K": [0.0096, 0.095, 0.91, 7.0], "900 K": [0.0082, 0.081, 0.79, 6.6]}}, "fermi_level_above_the_conduction_band_bottom_eV": {"300 K": [-0.1, -0.04, 0.03, 0.19], "600 K": [-0.26, -0.14, -0.02, 0.19], "900 K": [-0.45, -0.27, -0.08, 0.16]}, "conductivity_mass_in_electron_masses": {"300 K": [0.98, 0.98, 1.0, 1.2], "600 K": [1.1, 1.1, 1.1, 1.2], "900 K": [1.2, 1.2, 1.2, 1.3]}, "seebeck_mass_in_electron_masses": {"300 K": [1.7, 1.7, 1.7, 1.7], "600 K": [1.7, 1.7, 1.7, 1.6], "900 K": [1.6, 1.6, 1.6, 1.5]}, "highest_power_factor_over_relaxation_time_1e10_W_per_m_K2_s": {"300 K": 9.6, "600 K": 23, "900 K": 34}, "doping_at_that_power_factor_per_cm3": {"300 K": 2e+20, "600 K": 4e+20, "900 K": 5e+20}, "seebeck_coefficient_at_that_power_factor_microvolt_per_K": {"300 K": -136, "600 K": -155, "900 K": -168}, "gap_of_these_bands_eV": 4.0}, "ground_state": {"method": "r²SCAN", "program": "dft", "energy_above_hull_meV_per_atom": 0, "magnetic_order": "none"}, "notes_on_the_results": {"notes": ["The bands have a gap of 4.00 eV, against a gap of 4.00 eV without spin–orbit coupling.", "Within 0.3 eV of their bottom, the conduction bands have minima at a point near k = (0.32, 0, 0.31) (2 valleys). Here k is in the reciprocal axes of the conventional cell. Valleys with a barrier of under 15 meV between them count as one. Where two bands cross, the interpolation can make the crossing look like a valley.", "The sums count the calculated bands' states within 1.2 eV of the band edges, with BoltzTraP2's limit on the Fermi function's argument (fd._FD_XMAX) set to 60. For the second set, our script finds the mean squared velocity at each energy in bins of 0.005 meV, on up to eight randomly shifted k-meshes.", "BoltzTraP2 interpolated the bands from 842 k-points that symmetry leaves distinct, and misses further points near the edges by about 1 meV. The crystal's lattice planes lie up to 8.6 Å apart, so each k-point near a band edge was put on a line of 12 across the zone, at right angles to those planes. As a check, the sums were repeated with lines of half as many, and with a Fourier series that is smoother from one line to the next, each time with other random shifts. That changes the given tables of Seebeck coefficients and conductivities by 4% or less, with a coefficient's size taken as at least 86 μV/K and at most 500. Any that it changes by over 5%, or doesn't give, is null, as is an axis's coefficient wherever its conductivity is. So is any mass or power factor that rests on one, or itself changes by over 10%, or whose best doping isn't settled."]}, "run_times": {"this_property": ["r²SCAN+SOC single point with band energies, 6 runs (18 atoms, 40 k-points): from 29 s (bands at 52 k-points) to 5.2 min (bands at 186 k-points) on 16 vCPUs, summing to 13 min.", "BoltzTraP2, band interpolation and Boltzmann transport, 3 runs (18 atoms, 15 bands): from 23 s to 29 s (both of those: 842 irreducible k-points) on 4 vCPUs (AMD EPYC), summing to 77 s.", "BoltzTraP2, band interpolation and search for valleys (18 atoms, 15 bands, 291 irreducible k-points): 3 s on 4 vCPUs (AMD EPYC).", "Together these used 3.6 vCPU-hours."]}}